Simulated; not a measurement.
{"formula": "ZnSnP2", "space_group": "P-4m2", "property": "lattice thermal conductivity", "of": {"temperature_K": 300}, "method": {"name": "the phonons' Boltzmann equation with three-phonon, four-phonon and isotope scattering, and wave-like tunnelling between branches, on forces from r²SCAN", "program": "The DFT code, phono3py 4.13 and FourPhonon 1.3, with our own scripts for the force constants", "known_error": "In our test of r²SCAN near 300 K on 44 crystals that are bonded in three dimensions, it lay typically 13% above single crystals' measured values and 50% above polycrystals', and one in ten was off by a factor of 2."}, "notes": ["The crystal is taken as perfectly ordered, and any mixing of its elements on one kind of site, as in a solid solution, would usually lower the conductivity, and greatly if their masses differ widely.", "The conductivity is a mean over directions, for the perfect lattice as it is at 0 K, whether or not that survives to this temperature.", "The force constants were fitted to the forces in 128 randomly displaced supercells, with Born charges found by perturbation theory with r²SCAN.", "The strongest bonds set the cubic forces' share, which says little of a loosely held atom.", "The carriers' medians are weighted by the heat that each mode carries, and that of the free path needn't be the product of the other two. These medians follow whichever modes still carry the heat, so more scattering can raise them.", "Branches are counted from the lowest at each wavevector.", "The phonons' mesh has 3,757 wavevectors, and a listed mode's share of the heat is that of all its equivalent wavevectors together. The modes nearest Γ also stand for the longer waves that the mesh misses, so their shares, and those of the lowest frequencies, depend on the mesh. The four-phonon rates are sampled at random, so the lifetime and share of a mode that is scattered mostly that way can be far off.", "The grains' walls are taken to scatter every phonon. The values by axis within one grain have the bulk crystal's tunnelling.", "Wavevectors q are in the reciprocal axes of the conventional cell.", "The values leave out spin–orbit coupling."], "values": {"conductivity_W_per_m_K": 48, "conductivity_by_axis_W_per_m_K": {"a": 50, "b": 50, "c": 45}, "isotopically_pure_conductivity_W_per_m_K": 57, "conductivity_in_100_nm_grains_W_per_m_K": 14, "conductivity_by_axis_within_one_100_nm_grain_W_per_m_K": {"a": 15, "b": 15, "c": 12}, "frequency_below_which_heat_is_carried_in_100_nm_grains_cm-1": {"50%": 79, "90%": 123}, "percent_of_heat_by_the_lowest_three_branches_in_100_nm_grains": 70, "lattice_thermal_diffusivity_mm2_per_s": 29, "isochoric_heat_capacity_MJ_per_m3_K": 1.64, "heat_carriers": {"median_free_path_nm": 480, "median_speed_km_per_s": 2.7, "median_lifetime_ps": 170, "percent_of_heat_capacity_that_carries_half_the_heat": 1.5}, "frequency_below_which_heat_is_carried_cm-1": {"50%": 55, "90%": 102}, "percent_of_heat_by_frequency_cm-1": {"0 to 20": 6, "20 to 40": 19, "40 to 60": 31, "60 to 80": 22, "80 to 100": 10, "100 to 120": 7, "over 120": 4}, "percent_of_heat_by_branch": {"1": 31, "2": 28, "3": 28, "4": 7, "5": 6, "6": 0, "7 to 12": 0}, "modes_that_carry_the_most_heat": [{"branch": 3, "at": "q = (1/17, 0, 1/13)", "equivalent_wavevectors": 8, "frequency_cm-1": 39, "speed_km_per_s": 5.7, "lifetime_ps": 280, "percent_of_heat": 2.9}, {"branch": 3, "at": "q = (1/17, 1/17, 1/13)", "equivalent_wavevectors": 8, "frequency_cm-1": 45, "speed_km_per_s": 5.1, "lifetime_ps": 360, "percent_of_heat": 2.8}, {"branch": 3, "at": "q = (1/17, 1/17, 0)", "equivalent_wavevectors": 4, "frequency_cm-1": 35, "speed_km_per_s": 5.0, "lifetime_ps": 560, "percent_of_heat": 2.3}, {"branch": 1, "at": "q = (1/17, 0, 1/13)", "equivalent_wavevectors": 8, "frequency_cm-1": 18, "speed_km_per_s": 2.6, "lifetime_ps": 810, "percent_of_heat": 1.8}, {"branch": 3, "at": "q = (0, 0, 1/13)", "equivalent_wavevectors": 2, "frequency_cm-1": 23, "speed_km_per_s": 4.9, "lifetime_ps": 740, "percent_of_heat": 1.6}, {"branch": 3, "at": "q = (1/17, 0, 2/13)", "equivalent_wavevectors": 8, "frequency_cm-1": 55, "speed_km_per_s": 5.2, "lifetime_ps": 230, "percent_of_heat": 1.5}, {"branch": 3, "at": "q = (2/17, 1/17, 0)", "equivalent_wavevectors": 8, "frequency_cm-1": 57, "speed_km_per_s": 5.0, "lifetime_ps": 240, "percent_of_heat": 1.5}, {"branch": 3, "at": "q = (1/17, 0, 0)", "equivalent_wavevectors": 4, "frequency_cm-1": 28, "speed_km_per_s": 5.5, "lifetime_ps": 240, "percent_of_heat": 1.4}], "heat_capacity_weighted_anharmonic_linewidth_percent_of_frequency": 0.36, "cubic_forces_at_classical_thermal_displacements_percent_of_harmonic": 16, "four_phonon_percent_of_heat_carrying_phonons_scattering": 16, "tunnelling_percent_of_conductivity": 0}, "measured": ["Measured on ZnSnP2 (I-42d): thermal conductivity 4.2 W/(m K) (polycrystal, 300 K, flash thermal diffusivity)."], "structure": {"cell": {"a": 4.004, "c": 5.634}, "sites": [["Zn", "1a", 0, 0, 0], ["Sn", "1c", 0.5, 0.5, 0.5], ["P", "2g", 0, 0.5, 0.2269]], "relaxed_in": "r²SCAN", "starting_structure": "a calculated one from the Alexandria database"}, "ground_state": {"method": "r²SCAN", "program": "dft", "energy_above_hull_meV_per_atom": 0, "magnetic_order": "none"}, "notes_on_the_results": {"notes": ["The conductivity would be 21% higher without four-phonon scattering, and 2% lower in the relaxation-time approximation.", "Our own correction for the longest sound waves, which phono3py's mesh samples poorly, gives 8% of the conductivity.", "By the fitted force constants, the lowest optical mode at Γ is 85 cm⁻¹, moving the atoms mostly perpendicular to c, with 48% of its kinetic energy on Zn, 34% on Sn and 18% on P; and the lowest mode of the waves that double the cell, at R, is 60 cm⁻¹, moving the atoms mostly perpendicular to c, with 82% of its kinetic energy on Sn and 18% on P.", "A separate calculation of its harmonic spectrum, by frozen waves, found no imaginary mode at its own wavevectors.", "The remaining notes are on the crystal's structure and ground state.", "At its size, the gap in r²SCAN is typically 20 to 40% too narrow, by our tests, and can be under half the real one."]}, "run_times": {"this_property": ["Drawing of randomly displaced supercells: 1 s on 4 vCPUs (Intel Xeon).", "r²SCAN single point, 128 runs: from 8 s (16 atoms, 18 k-points) to 33 s (32 atoms, 12 k-points) on 4 vCPUs (AMD EPYC), summing to 35 min.", "r²SCAN single point, 4 runs (32 atoms, 3×3×3 k-mesh): 15 to 18 s each on 16 vCPUs (AMD EPYC), summing to 66 s.", "r²SCAN DFPT permittivity and Born charges with their ground state (4 atoms, 256 k-points, further k-points of its own for the field's response): 60 s on 4 vCPUs (AMD EPYC).", "phono3py and FourPhonon, phonon Boltzmann transport with three-phonon scattering and randomly sampled four-phonon processes, after a fit of force constants to given forces (4 atoms, 3,757 three-phonon q-points): 5.2 min on 16 vCPUs (AMD EPYC).", "Together these used 4.1 vCPU-hours."]}}